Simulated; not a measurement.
{"formula": "MnPd3In2", "space_group": "Cmmm", "property": "orbital make-up of the electronic states", "method": {"name": "r²SCAN, with Löwdin's projections of the states", "program": "our DFT code", "known_error": "In our tests on 61 crystals, our DFT code and VASP agreed within 0.05 eV on a centre and 1 point on a share nine times in ten, but another choice of orbitals often changes a share by 10 to 60% of itself, and typically moves a centre by 0.1 eV, or by 0.3 for an early metal's d and 0.7 for a metal's p."}, "notes": ["Our DFT code projects the states on free atoms' orbitals, made orthogonal by Löwdin's method, and our own script averages over energy, so counts and shares are approximate.", "A shell's centre is the mean energy of the middle 80% of its filled states, over all its element's atoms, and its marks are the means around their 10% and 90% points. Its count includes its share of the bonds, so a formally empty shell has one too.", "Energies are from the Fermi level, and states are counted down to −12 eV, or −17 for In 5s and In 5p. A shell may have gaps between its marks, so its centre is a mean and needn't be a level. Weight in a distant band can pull a mark far out, and the centre too.", "Densities of states are of both spins, and are converged to about 5%, except beside narrow peaks and in dips. Those at the Fermi level are averaged over about 0.1 eV, so beside a steep edge they take in its tail.", "The rest of the states lies in shells that aren't named, such as most elements' outer s, or in no orbital, as between the atoms. Most metals' empty p shells aren't projected on, so their neighbours' counts and shares take in part of that weight.", "These states are calculated without spin–orbit coupling, which would split In 5p.", "The remaining notes are on the crystal's structure and ground state.", "r²SCAN can give a metal moments that are too large, or that the real one lacks, and can choose the wrong order."], "caution": "The crystal's structure or ground state is in some doubt; see the notes after the results.", "structure": {"cell": {"a": 4.581, "b": 13.76, "c": 6.34}, "sites": [["Mn", "4i", 0, 0.1684, 0], ["Pd", "4k", 0, 0, 0.2469], ["Pd", "8n", 0, 0.3309, 0.2412], ["In", "2b", 0.5, 0, 0], ["In", "2c", 0.5, 0, 0.5], ["In", "4j", 0, 0.167, 0.5]], "relaxed_in": "r²SCAN", "starting_structure": "a calculated one from the Alexandria database"}, "values": {"filled_shells": {"Mn 3d": {"electrons_per_atom": 5.4, "centre_eV": -3.45, "lower_mark_eV": -4.8, "upper_mark_eV": -1.8}, "Pd 4d": {"electrons_per_atom": 9.4, "centre_eV": -3.31, "lower_mark_eV": -4.9, "upper_mark_eV": -1.9}, "In 5s": {"electrons_per_atom": 1.0, "centre_eV": -6.65, "lower_mark_eV": -8.9, "upper_mark_eV": -2.1}, "In 5p": {"electrons_per_atom": 2.2, "centre_eV": -3.73, "lower_mark_eV": -7.3, "upper_mark_eV": -0.6}}, "states_at_the_fermi_level_per_eV_per_atom": 0.31, "mean_states_per_eV_per_atom_in_ranges_from_the_fermi_level": {"−1.5 to 0 eV": 0.38, "−0.3 to 0 eV": 0.37, "0 to 0.3 eV": 0.3, "0 to 1.5 eV": 0.36}, "shares_at_the_fermi_level_percent": {"In 5p": 35, "Pd 4d": 30, "Mn 3d": 10, "In 5s": 8, "the rest": 17}, "states_at_the_fermi_level_per_eV_per_atom_of_its_element": {"Mn 3d": 0.19, "Pd 4d": 0.19, "In 5s": 0.071, "In 5p": 0.33}}, "ground_state": {"method": "r²SCAN", "program": "our DFT code", "energy_above_hull_meV_per_atom": 14, "magnetic_order": "antiferromagnetic"}, "notes_on_the_results": {"notes": ["Within 1.5 eV of the Fermi level the density of states, per eV and atom and averaged over about 0.1 eV, is highest (0.58) at the upper end of that range. Within 1.5 eV of the Fermi level it is lowest (0.25) at −1.45 eV.", "The remaining notes are on the crystal's structure and ground state.", "In its magnetic order, a distortion strains the crystal by up to 1.6% and shifts atoms by up to 0.06 Å, which is averaged out in the structure that is given."]}, "run_times": {"this_property": ["Our DFT code, r²SCAN single point with density of states (24 atoms, 5×5×5 k-mesh, 810-point k-mesh for the density of states, spin-polarised): 2.6 min on 16 vCPUs (AMD EPYC)."]}}